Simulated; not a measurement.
{"formula": "Ta3W", "space_group": "Cmcm", "property": "surface energy and work function", "of": {"face": "(1 1 0)", "termination": "2 Ta, with TaW at 1.34 Å beneath it as cut"}, "method": {"name": "r²SCAN on a slab", "program": "dft", "known_error": "In our r²SCAN tests, work functions were 0.2 eV too low on average and up to 0.7 (37 faces of 16 crystals), and five elements' mean surface energies within 21% of measurement; compounds' are untested."}, "notes": ["The surface stress is rough: in our test on one face of a metal, it went from 0.8 to 1.9 N/m with the mesh and the thickness.", "The cut breaks 46.0 Ta–Ta (2.82 to 3.35 Å) and 15.3 Ta–W (2.83 to 3.27 Å) bonds per nm², for the two new faces together.", "The slab is bare and stoichiometric. A learned potential (PET-OMat) chose its cut and starting positions, from which r²SCAN relaxed it. A reconstruction may have been missed, and no other thickness was tried.", "The values leave out spin–orbit coupling."], "caution": "The crystal's structure or ground state is in some doubt; see the notes after the results.", "values": {"surface_energy_J_per_m2": 3.1, "work_function_eV": 3.9, "tensile_surface_stress_averaged_over_directions_N_per_m": 3.2, "outer_atoms_move_out_from_slab_middle_A": {"Ta": -0.16}}, "structure": {"cell": {"a": 6.546, "b": 9.225, "c": 4.612}, "sites": [["Ta", "4c", 0, 0.1205, 0.25], ["Ta", "8g", 0.244, 0.3748, 0.25], ["W", "4c", 0, 0.6272, 0.25]], "relaxed_in": "r²SCAN", "starting_structure": "a calculated one from the Alexandria database", "slab": {"atoms": 24, "thickness_A": 16.0, "surface_cell": {"a": 4.61, "b": 5.66, "gamma": 90.0}}}, "ground_state": {"method": "r²SCAN", "program": "dft", "energy_above_hull_meV_per_atom": 19, "magnetic_order": "none"}, "notes_on_the_results": {"notes": ["Another cut of this face gives 3.21 J/m².", "The remaining notes are on the crystal's structure and ground state.", "The crystal lies 19 meV per atom above another structure of this formula, one from Alexandria in space group Immm."]}, "run_times": {"this_property": ["The learned potential PET-OMat, first guess at the structure, which DFT may not use (8 atoms): 9 s on 4 vCPUs (AMD EPYC).", "The learned potential PET-OMat, screening and relaxations of candidate slabs, 3 runs (at most 112 atoms): from 17 s (1 face) to 89 s (13 faces) on 16 vCPUs (AMD EPYC), summing to 2.7 min.", "r²SCAN relaxation in a fixed cell, 5 runs (24 atoms, cell with vacuum): from 28 s (49 k-points, 5 steps) to 90 s (56 k-points, 6 steps) on 16 vCPUs (Intel Xeon), summing to 4.0 min.", "r²SCAN single point, 8 runs: from 16 s (8 atoms, 1,500 k-points) to 79 s (24 atoms, 120 k-points, cell with vacuum) on 16 vCPUs, summing to 5.6 min.", "Together these used 3.3 vCPU-hours.", "These runs were for 5 cuts of its faces together."]}}